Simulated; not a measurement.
{"formula": "HoAcO3", "space_group": "Pnma", "property": "effective masses", "method": {"name": "r²SCAN without spin–orbit coupling or phonons, as the bare bands' conductivity masses, averaged over each edge's carriers at 300 K", "program": "Our DFT code and BoltzTraP2 26.3.1"}, "notes": ["A carrier's mass is the harmonic mean over directions.", "The distance to the next band is the least at one k-point, among the states within 0.1 eV of the edge.", "Spin–orbit coupling on its heavy atoms can change the masses markedly.", "Real 4f levels, which are left out, can lie within the gap, and then take the place of a band edge.", "Coordinates of k are in the reciprocal axes of the conventional cell.", "The remaining notes are on the crystal's structure and ground state.", "Ho is calculated as trivalent, with its 4f electrons held in the core, so their moment and levels are left out. Its PAW file is pslibrary's, regenerated with an added f projector that was set by agreement with VASP.", "The gap in r²SCAN is usually too narrow, but the 4f levels that are left out, above all Pr's and Tb's, can really lie inside a wide gap, and make the real one narrower still.", "The ground state's values with spin–orbit coupling are our DFT code's without it, plus the changes that VASP finds in r²SCAN, since our DFT code can't add it with our PAW files that hold 4f electrons in the core."], "caution": "Some of these results are doubtful; see the notes after them.", "structure": {"cell": {"a": 6.149, "b": 8.571, "c": 5.993}, "sites": [["Ho", "4a", 0, 0, 0], ["Ac", "4c", 0.0465, 0.25, 0.487], ["O", "4c", 0.4554, 0.25, 0.6106], ["O", "8d", 0.2005, 0.5594, 0.6996]], "relaxed_in": "r²SCAN", "starting_structure": "a calculated one from the Open Quantum Materials Database"}, "values": {"electron_mass_mₑ": 0.36, "electron_masses_by_direction_mₑ": {"along b": 0.35, "along a": 0.37, "along c": 0.38}, "electron_density_of_states_mass_mₑ": 0.36, "effective_density_of_conduction_states_at_300_K_per_cm3": 5.4e+18, "conduction_bottom_at": "Γ", "distance_to_the_next_conduction_band_eV": 0.27, "hole_mass_mₑ": 3.2, "hole_masses_by_direction_mₑ": {"along c": 2.1, "along a": 4.0, "along b": 4.7}, "hole_density_of_states_mass_mₑ": 7.0, "effective_density_of_valence_states_at_300_K_per_cm3": 4.6e+20, "valence_top_at": "near k = (0.15, 0, 0.33)", "distance_to_the_next_valence_band_eV": 0.0}, "ground_state": {"method": "r²SCAN", "program": "our DFT code", "energy_above_hull_meV_per_atom": 0, "magnetic_order_without_4f_moments": "none"}, "notes_on_the_results": {"on_the_method": {"known_error": "We have no test on bands as narrow as its holes', whose masses depend strongly on the functional, and whose real carriers often hop as small polarons."}}, "run_times": {"this_property": ["Our DFT code, r²SCAN single point with band energies, 6 runs (20 atoms, 36 k-points): from 10 s (bands at 42 k-points) to 2.9 min (bands at 320 k-points) on 16 vCPUs (Intel Xeon), summing to 6.1 min.", "Our DFT code, r²SCAN single point with band energies (20 atoms, 36 k-points, bands at 1 k-point): 26 s on 4 vCPUs (Intel Xeon).", "BoltzTraP2, band interpolation and Boltzmann transport (20 atoms, 12 bands, 574 irreducible k-points): 19 s on 4 vCPUs (AMD EPYC).", "Together these used 1.7 vCPU-hours."]}}